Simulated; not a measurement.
{"formula": "NbMoCo6", "space_group": "P-6m2", "property": "plasma frequency and Fermi velocity", "method": {"name": "r²SCAN", "program": "The DFT code and BoltzTraP2 26.3.1", "known_error": "In our tests on 28 metals, its plasma frequencies missed the measured ones by 13% in the median and were mostly too high, most of all in the magnets Fe and FeSn, at 1.7 and 2.6 times the measured."}, "notes": ["BoltzTraP2 interpolated the bands from 444 irreducible k-points. The sums over the Fermi surface are at 300 K, without spin–orbit coupling. The plasma frequency is Drude's, unscreened. All electrons are taken to have one mean free path λ, which isn't calculated. Correlations that make electrons heavier are left out.", "These are the figures of the magnetic order that is given, and can change much with that order.", "The remaining notes are on the crystal's structure and ground state.", "r²SCAN puts the magnetic metals Cr, Fe and Co too low in energy beside many of their compounds, so one that has been made can seem unstable, most of all where that element is among its competing phases.", "r²SCAN can give a metal moments that are too large, or that the real one lacks, and can choose the wrong order."], "caution": "The crystal's structure or ground state is in some doubt; see the notes after the results.", "values": {"plasma_frequency_eV": 3.27, "rms_fermi_velocity_1e5_m_per_s": 3.66, "resistivity_times_mean_free_path_1e-16_ohm_m2": 20.2, "lowest_plasma_frequency_eV": 3.15, "highest_plasma_frequency_eV": 3.49, "resistivity_times_mean_free_path_along_best_axis_1e-16_ohm_m2": 16.9, "resistivity_times_mean_free_path_along_worst_axis_1e-16_ohm_m2": 22.3, "spin_polarisation_of_current_percent": -55}, "structure": {"cell": {"a": 5.095, "c": 4.101}, "sites": [["Nb", "1a", 0, 0, 0], ["Mo", "1d", "1/3", "2/3", 0.5], ["Co", "3j", 0.5044, 0.4956, 0], ["Co", "3k", 0.8254, 0.1746, 0.5]], "relaxed_in": "r²SCAN", "starting_structure": "a guess, made by putting other elements into a known structure and scaling its cell"}, "ground_state": {"method": "r²SCAN", "program": "dft", "energy_above_hull_meV_per_atom": 87, "magnetic_order": "ferromagnetic", "kind_of_order_is_decided_in_this_method": false}, "notes_on_the_results": {"notes": ["The plasma frequency is 3.15 eV in the ab plane and 3.49 along c, with a root mean square of 3.27.", "The resistivity times λ is 22.3 × 10⁻¹⁶ Ω m² in the ab plane and 16.9 along c, with a harmonic mean of 20.2.", "The mean plasma frequency is 1.54 eV for the majority spin and 2.88 eV for the minority spin, which add in squares. In these sums the two spins have 0.06 and 0.29 states per eV and atom, with root-mean-square velocities of 4.06 and 3.56 × 10⁵ m/s. With one relaxation time, the current's spin polarisation is 55%, in favour of the minority spin.", "The remaining notes are on the crystal's structure and ground state.", "The magnetic order is undecided, since the lowest states are too close to rank with confidence."]}, "run_times": {"this_property": ["r²SCAN single point with band energies, 5 runs (8 atoms, 1,200 k-points, spin-polarised): from 16 s (bands at 72 k-points) to 30 s (bands at 444 k-points) on 16 vCPUs (AMD EPYC), summing to 2.1 min.", "BoltzTraP2, band interpolation and Boltzmann transport, 3 runs (8 atoms): from 7 s (20 bands, 72 irreducible k-points) to 13 s (20 bands, 444 irreducible k-points) on 4 vCPUs (AMD EPYC), summing to 27 s.", "Together these used 35 vCPU-minutes."]}}